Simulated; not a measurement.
{"formula": "SrCaH4", "space_group": "Pnma", "property": "refractive index and optical absorption", "method": {"name": "r²SCAN by independent particles, moved to HSE06's gap, without excitons, local fields, phonons or spin–orbit coupling", "program": "dft", "known_error": "In our tests on 54 crystals with direct gaps over 1.2 eV, it missed the refractive index measured below the gap by 3% on average, while Abbe numbers were about a quarter too high, and absorption near the edge was often only half the measured."}, "notes": ["The remaining notes are on the crystal's structure and ground state.", "The gap in r²SCAN is typically 20 to 30% too narrow, by our tests."], "values": {"refractive_index_at_long_wavelengths": 1.93, "electronic_permittivity": 3.71, "refractive_index_at_589_nm": 1.99, "refractive_index_at_589_nm_by_polarisation": {"along a": 2.01, "along b": 1.97, "along c": 2.0}, "birefringence_at_long_wavelengths": 0.031, "birefringence_at_589_nm": 0.04, "abbe_number": 20, "onset_of_direct_absorption_at_1_per_μm_eV": 4.81, "onset_above_band_gap_eV": 0.75, "onset_of_direct_absorption_at_10_per_μm_eV": 4.93, "direct_absorption_at_589_nm_per_μm": 0, "efficiency_of_an_ideal_solar_cell_0.5_μm_thick_by_direct_absorption_percent": 0.0}, "structure": {"cell": {"a": 6.11, "b": 3.72, "c": 14.054}, "sites": [["Sr", "4c", 0.2366, 0.25, 0.0688], ["Ca", "4c", 0.2668, 0.25, 0.8104], ["H", "4c", 0.0169, 0.25, 0.9241], ["H", "4c", 0.0301, 0.25, 0.2274], ["H", "4c", 0.1271, 0.25, 0.6612], ["H", "4c", 0.156, 0.25, 0.4315]], "relaxed_in": "r²SCAN", "starting_structure": "a calculated one from the Alexandria database"}, "ground_state": {"method": "r²SCAN", "program": "dft", "energy_above_hull_meV_per_atom": 16, "magnetic_order": "none"}, "notes_on_the_results": {"notes": ["Every transition is moved up by 0.56 eV, which makes the least direct gap 4.43 eV, as in HSE06. The band gap in HSE06 is 4.06 eV, and without phonons nothing is absorbed between the two.", "The transition across r²SCAN's least direct gap, at Γ, is weak: its Kane energy 2|p|²/m is 0.13 eV, as a mean over polarisations (0.38 along a, 0.00 along b and 0.00 along c). The first transition at that point whose mean Kane energy is 1 eV or more lies 0.65 eV higher.", "Direct absorption that is under 1 per μm, but can still matter in a thick piece, begins at the least direct gap of 4.43 eV.", "Some polarisation reaches 1 per μm at 4.75 eV, and at 4.94 eV all of them do, a spread of 0.19 eV. By axis, it is first reached at 4.75 eV along a, 4.94 eV along b and 4.75 eV along c.", "Up to 11 eV, the mean ε₂, smoothed by 0.1 eV, has a peak of 7.3 at 6.0 eV.", "The onsets share the error of HSE06's gap. In our tests on crystals other than halides to which it gave 4 to 6 eV, HSE06 missed 14 measured band gaps by 0.4 eV on average, nearly always too narrow, and 28 edges of absorption by as much, either way."]}, "run_times": {"this_property": ["HSE06 single point with band energies (24 atoms, 20 k-points, bands at 7 k-points): 16 s on 16 vCPUs (Intel Xeon 6975P-C).", "r²SCAN single point with independent-particle optics (24 atoms, 48 k-points, 12-point k-mesh for the optics, 158 bands, k·p interpolation between the k-points): 93 s on 4 vCPUs (Intel Xeon).", "r²SCAN single point with independent-particle optics (24 atoms, 48 k-points, 1 k-point for the optics, 81 empty bands): 34 s on 4 vCPUs (Intel Xeon).", "Together these used 13 vCPU-minutes."]}}